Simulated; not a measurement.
{"formula": "Co2CrSi", "space_group": "Fm-3m", "property": "magnetic moments under pressure", "method": {"name": "r²SCAN, from cells of slightly less and more volume with the shape and atoms relaxed, at 0 K", "program": "dft", "known_error": "In our tests of r²SCAN on three strongly magnetic metals, the net moment's fall with pressure was within 12% of the measured one in two of them, but three times too small in YFe₂, and in 29 crystals whose d ln m/d ln V was 1 or more, another meta-GGA found no magnetic order in half, and typically differed by a factor of two in the rest."}, "notes": ["The remaining notes are on the crystal's structure and ground state.", "r²SCAN can give a metal moments that are too large, or that the real one lacks, and can choose the wrong order."], "structure": {"cell": {"a": 5.589}, "sites": [["Co", "8c", 0.25, 0.25, 0.25], ["Cr", "4a", 0, 0, 0], ["Si", "4b", 0.5, 0.5, 0.5]], "relaxed_in": "r²SCAN", "starting_structure": "a calculated one from the Open Quantum Materials Database"}, "values": {"log_moment_slope_with_log_volume": 0.24, "hydrostatic_bulk_modulus_GPa": 243}, "ground_state": {"method": "r²SCAN", "program": "dft", "energy_above_hull_meV_per_atom": 0, "magnetic_order": "ferromagnetic"}, "notes_on_the_results": {"notes": ["With 2% less and more volume (steps of 0.02 in ln V), and the shape and atoms relaxed, in the same magnetic order, the pressure changes by +5.09 and −4.65 GPa, which is a bulk modulus of 243 GPa.", "The integral of the spin density's size, which is 1.13 μB per atom, changes by −0.47% when squeezed and by +0.49% when stretched, so d ln m/d ln V is 0.24. The net moment doesn't change."]}, "run_times": {"this_property": ["r²SCAN relaxation in a fixed cell, 3 runs (4 atoms, 17×17×17 k-mesh, spin-polarised, 1 step): 4 to 6 s each on 16 vCPUs, summing to 15 s."]}}